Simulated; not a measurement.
{"formula": "Sc4NiSi8", "space_group": "Pmm2", "property": "optical response and colour of a metal", "method": {"name": "r²SCAN", "program": "dft", "known_error": "In our tests on 21 metals, its reflectance near 633 nm missed the measured one by 4 percentage points in the median, but by 19 to 28 in copper, TiN and AuAl₂, and in an earlier test by 38 in VN."}, "notes": ["The spectrum is that of independent particles, without local fields or spin–orbit coupling. The free electrons' damping isn't calculated, but taken as 0.1 eV. The transitions between bands are smeared by 0.1 eV, and their lifetimes, which would smooth peaks and dips, are left out.", "A reflectance is a flat surface's at normal incidence, and the colour is that of its mirror reflection in daylight. They and ε are means over polarisations. The film is free-standing and has that mean ε, and the sunlight is AM1.5G. The sphere is far smaller than the wavelength, and a value for a range is a mean over photon energy.", "The lowest plasmon is taken as the first energy at which ε₁ rises through zero with an ε₂ under 2, or under 5 if that zero is sharp. The strongest peak of energy loss can lie far higher. Over 8 eV ε₁ often grazes zero, so the plasmon can be many eV wide, and another zero could have counted. Its energy hasn't been tested against measurement."], "structure": {"cell": {"a": 3.717, "b": 3.776, "c": 15.037}, "sites": [["Sc", "1a", 0, 0, 0], ["Sc", "1b", 0, 0.5, 0.4897], ["Sc", "1c", 0.5, 0, 0.2033], ["Sc", "1d", 0.5, 0.5, 0.7008], ["Ni", "1a", 0, 0, 0.7816], ["Si", "1a", 0, 0, 0.3473], ["Si", "1a", 0, 0, 0.6353], ["Si", "1b", 0, 0.5, 0.1534], ["Si", "1b", 0, 0.5, 0.8615], ["Si", "1c", 0.5, 0, 0.5399], ["Si", "1c", 0.5, 0, 0.8626], ["Si", "1d", 0.5, 0.5, 0.0557], ["Si", "1d", 0.5, 0.5, 0.345]], "relaxed_in": "r²SCAN", "starting_structure": "a calculated one from the Alexandria database"}, "values": {"unscreened_plasma_energy_of_free_electrons_eV": 4.2, "least_unscreened_plasma_energy_over_polarisations_eV": 2.07, "polarisation_of_plasmon_and_onset": "along a", "lowest_plasmon_eV": 17.25, "interband_onset_eV": null, "reflectance_percent": {"450 nm": 51, "550 nm": 52, "633 nm": 53, "650 nm": 53}, "permittivity_at_633_nm": {"ε1": 3.3, "ε2": 22}, "interband_ε2": {"0.5 eV": 74, "0.75 eV": 45, "1 eV": 31, "1.25 eV": 20, "1.5 eV": 18, "2 eV": 21, "3 eV": 18, "5 eV": 11}, "colour_CIELAB": {"L*": 77, "a*": 1, "b*": 1, "C*": 1}, "sunlight_absorbed_by_an_opaque_piece_percent": 43, "daylight_through_a_10_nm_film_percent": 22, "width_of_hyperbolic_range_eV": 0.0, "absorption_of_a_small_sphere_in_water_um2_per_um3": {"400 to 700 nm": 13, "700 to 1350 nm": 6.2}, "mean_interband_ε2_from_800_to_2500_nm": 34}, "ground_state": {"method": "r²SCAN", "program": "dft", "energy_above_hull_meV_per_atom": 69, "magnetic_order": "none"}, "notes_on_the_results": {"notes": ["The free electrons' plasma energy is 4.20 eV (5.2 along a, 4.6 along b and 2.1 along c). The plasmon is given for light polarised along a, where the crystal conducts best. That polarisation's ε₁ first rises through zero at 1.59 eV, but with an ε₂ of 19 that is too damped to count as a plasmon. The lowest zero that is sharp, or has little loss, is the plasmon at 17.25 eV.", "For light polarised along a, the ε₂ of the transitions between bands is already over 1 at 0.3 eV, the lowest energy that is looked at, so no onset is given. A clear window, in which it stays under 1 just above the plasmon, is looked for only where the plasmon lies under 5 eV.", "At 633 nm, depending on the polarisation, it reflects 52% along a, 52% along b and 54% along c, a contrast of 3 points by the unrounded values.", "The absorption of a small sphere of it in water has no strong, clear peak between 0.5 and 5 eV, but rises to 50 μm² per μm³ by 5 eV. The sphere's plasmon needs ε₁ near −3.5 and a small ε₂.", "From 2.85 eV to 3.99 eV, ε₁ is negative for one polarisation and positive for another, and that is the widest of several such stretches. But to count as hyperbolic it has to be larger in size than ε₂ in both, and no such range is 0.05 eV wide. Within that stretch it comes nearest at 3.72 eV, where ε is 2.1 + 15i along a, −1.4 + 13i along b and −2.3 + 14i along c."]}, "run_times": {"this_property": ["r²SCAN single point with independent-particle optics (13 atoms, 256 k-points, 128-point k-mesh for the optics, 138 bands, k·p interpolation between the k-points): 2.1 min on 4 vCPUs (AMD EPYC)."]}}